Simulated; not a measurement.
{"formula": "MoIr2", "space_group": "Pnma", "property": "orbital make-up of the electronic states", "method": {"name": "r²SCAN, with Löwdin's projections of the states", "program": "our DFT code", "known_error": "In our tests on 61 crystals, our DFT code and VASP agreed within 0.05 eV on a centre and 1 point on a share nine times in ten, but another choice of orbitals often changes a share by 10 to 60% of itself, and typically moves a centre by 0.1 eV, or by 0.3 for an early metal's d and 0.7 for a metal's p."}, "notes": ["Our DFT code projects the states on free atoms' orbitals, made orthogonal by Löwdin's method, and our own script averages over energy, so counts and shares are approximate.", "A shell's centre is the mean energy of the middle 80% of its filled states, over all its element's atoms, and its marks are the means around their 10% and 90% points. Its count includes its share of the bonds, so a formally empty shell has one too.", "Energies are from the Fermi level, and states are counted down to −12 eV, or −17 for Mo 4d. A shell may have gaps between its marks, so its centre is a mean and needn't be a level. Weight in a distant band can pull a mark far out, and the centre too.", "Densities of states are of both spins, and are converged to about 5%, except beside narrow peaks and in dips. Those at the Fermi level are averaged over about 0.1 eV, so beside a steep edge they take in its tail.", "The rest of the states lies in shells that aren't named, such as most elements' outer s, or in no orbital, as between the atoms. Most metals' empty p shells aren't projected on, so their neighbours' counts and shares take in part of that weight.", "These states are calculated without spin–orbit coupling, which would split Ir 5d."], "structure": {"cell": {"a": 4.782, "b": 4.375, "c": 8.335}, "sites": [["Mo", "4c", 0.1695, 0.25, 0.1579], ["Ir", "4c", 0.1597, 0.25, 0.829], ["Ir", "4c", 0.1662, 0.25, 0.4947]], "relaxed_in": "r²SCAN", "starting_structure": "a calculated one from the Alexandria database"}, "values": {"filled_shells": {"Mo 4d": {"electrons_per_atom": 5.2, "centre_eV": -3.35, "lower_mark_eV": -6.5, "upper_mark_eV": -1.0}, "Ir 5d": {"electrons_per_atom": 7.8, "centre_eV": -3.86, "lower_mark_eV": -6.4, "upper_mark_eV": -1.2}}, "states_at_the_fermi_level_per_eV_per_atom": 0.39, "mean_states_per_eV_per_atom_in_ranges_from_the_fermi_level": {"−1.5 to 0 eV": 0.75, "−0.3 to 0 eV": 0.26, "0 to 0.3 eV": 0.58, "0 to 1.5 eV": 0.78}, "shares_at_the_fermi_level_percent": {"Ir 5d": 54, "Mo 4d": 35, "the rest": 10}, "states_at_the_fermi_level_per_eV_per_atom_of_its_element": {"Mo 4d": 0.41, "Ir 5d": 0.32}}, "ground_state": {"method": "r²SCAN", "program": "our DFT code", "energy_above_hull_meV_per_atom": 0, "magnetic_order": "none"}, "notes_on_the_results": {"notes": ["Within 1.5 eV of the Fermi level the density of states, per eV and atom and averaged over about 0.1 eV, is highest (1.20) at the upper end of that range. Within 1.5 eV of the Fermi level it is lowest (0.24) at −0.15 eV."]}, "run_times": {"this_property": ["Our DFT code, r²SCAN single point with density of states (12 atoms, 320 k-points, 1,680-point k-mesh for the density of states): 33 s on 16 vCPUs (AMD EPYC)."]}}